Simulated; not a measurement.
{"formula": "YRh2IrGa4", "space_group": "R-3m", "property": "Mössbauer parameters", "of": {"nucleus": "193Ir"}, "method": {"name": "r²SCAN", "program": "dft", "known_error": "These runs use's own PAW data, which differ from the ground state's."}, "notes": ["Spin–orbit coupling is left out, which can move the gradients at and beside Ir. In our tests it moved some heavy elements' by next to nothing, and Bi's in Bi₂Se₃ by over half."], "values": {"sites": {"Ir": {"isomer_shift_mm_per_s": -0.97, "quadrupole_splitting_mm_per_s": -0.41, "Vzz_1e21_V_per_m2": -2.66, "asymmetry": 0, "Vzz_axis": "along c (towards a neighbouring Ga)"}}}, "structure": {"cell": {"a": 4.192, "c": 25.815}, "sites": [["Y", "3a", 0, 0, 0], ["Rh", "6c", 0, 0, 0.2357], ["Ir", "3b", 0, 0, 0.5], ["Ga", "6c", 0, 0, 0.1313], ["Ga", "6c", 0, 0, 0.3999]], "relaxed_in": "r²SCAN", "starting_structure": "a calculated one from the Alexandria database"}, "ground_state": {"method": "r²SCAN", "program": "dft", "energy_above_hull_meV_per_atom": 107, "magnetic_order": "none"}, "notes_on_the_results": {"notes": ["The parameters are for atoms at rest. Velocities are for the γ ray of 73 keV. The splitting has the sign of eQVzz, for the ground level's tabulated quadrupole moment Q of +751 mb (Stone, IAEA, INDC(NDS)-0833, 2021).", "By Löwdin's projections in the DFT code, Ir's d orbitals hold 8.15 electrons, and dxy + dx²−y² − (dxz + dyz)/2 − dz² is +0.03, with z along the axis of Vzz. These counts move charge from anions to cations, so they compare only between sites with like neighbours, and to about 0.03 electron. A positive imbalance makes Vzz more positive, but uneven p orbitals, which aren't counted, often outweigh it.", "The isomer shift is against Ir metal, from the density at the nucleus by a straight line that is fitted to the measured shifts of 7 sites. So few sites make the known error itself unsure, and five of them are complex ions, which we calculated in salts of our own choice."]}, "run_times": {"this_property": ["r²SCAN single point with electric field gradients (8 atoms, 3,200 k-points): 70 s on 4 vCPUs (Intel Xeon).", "r²SCAN single point with electric field gradients on a coarser k-mesh as a check (8 atoms, 1,350 k-points): 40 s on 4 vCPUs (Intel Xeon).", "r²SCAN single point (8 atoms, 722 k-points): 32 s on 4 vCPUs (Intel Xeon).", "Together these used 9.5 vCPU-minutes."]}}